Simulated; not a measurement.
{"formula": "Fe2Ga2S5", "space_group": "P6_3/mmc", "property": "a calculation that gave no result", "of": {"calculation": "a calculation of masses in HSE06", "settings": {"carriers": "both"}}, "method": {"name": "a calculation of masses in HSE06, for the crystal as relaxed in r²SCAN+rVV10", "program": "dft"}, "notes": ["The remaining notes are on the crystal's structure and ground state.", "Without a U, r²SCAN+rVV10 can turn an insulating sulfide or selenide with moments into a metal, as r²SCAN did GaV₄S₈ in our tests, though most such metals had no gap in HSE06 either.", "r²SCAN+rVV10 can give a metal moments that are too large, or that the real one lacks, and can choose the wrong order."], "caution": "The crystal's structure or ground state is in some doubt; see the notes after the results.", "structure": {"cell": {"a": 3.638, "c": 29.57}, "sites": [["Fe", "4e", 0, 0, 0.2063], ["Ga", "4f", "1/3", "2/3", 0.5881], ["S", "2c", "1/3", "2/3", 0.25], ["S", "4f", "1/3", "2/3", 0.0537], ["S", "4f", "1/3", "2/3", 0.6624]], "relaxed_in": "r²SCAN+rVV10", "starting_structure": "a calculated one from the Materials Project"}, "ground_state": {"method": "r²SCAN+rVV10", "program": "dft", "energy_above_hull_meV_per_atom": 41, "magnetic_order": "antiferromagnetic", "kind_of_order_is_decided_in_this_method": false}, "notes_on_the_results": {"notes": ["It was stopped before it finished.", "The remaining notes are on the crystal's structure and ground state.", "The magnetic order is undecided, since the states that were compared may fill their orbitals differently.", "In its magnetic order, a distortion strains the crystal by up to 0.9% and shifts atoms by up to 0.10 Å, which is averaged out in the structure that is given."]}, "run_times": {"this_calculation": ["HSE06 single point with band energies, 220 runs (36 atoms, 18 k-points, spin-polarised): from 16 min (bands at 1 k-point) to 43 min (bands at 8 k-points) on 32 vCPUs, summing to 91 h."]}}